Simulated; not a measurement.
{"formula": "LuAlSi", "space_group": "Cmcm", "property": "orbital make-up of the electronic states", "method": {"name": "r²SCAN, with Löwdin's projections of the states", "program": "our DFT code", "known_error": "In our tests on 61 crystals, our DFT code and VASP agreed within 0.05 eV on a centre and 1 point on a share nine times in ten, but another choice of orbitals often changes a share by 10 to 60% of itself, and typically moves a centre by 0.1 eV, or by 0.3 for an early metal's d and 0.7 for a metal's p."}, "notes": ["Our DFT code projects the states on free atoms' orbitals, made orthogonal by Löwdin's method, and our own script averages over energy, so counts and shares are approximate.", "A shell's centre is the mean energy of the middle 80% of its filled states, over all its element's atoms, and its marks are the means around their 10% and 90% points. Its count includes its share of the bonds, so a formally empty shell has one too.", "Energies are from the Fermi level, and states are counted down to −12 eV, or −17 for Lu 5d, Al 3p and Si 3p. A shell may have gaps between its marks, so its centre is a mean and needn't be a level. Weight in a distant band can pull a mark far out, and the centre too.", "Densities of states are of both spins, and are converged to about 5%, except beside narrow peaks and in dips. Those at the Fermi level are averaged over about 0.1 eV, so beside a steep edge they take in its tail.", "The rest of the states lies in shells that aren't named, such as most elements' outer s, or in no orbital, as between the atoms. Most metals' empty p shells aren't projected on, so their neighbours' counts and shares take in part of that weight.", "The d shell of Lu is wide enough to take in part of the neighbours' states, so its weight in the filled states and at the Fermi level can be too high.", "r²SCAN puts Lu's filled 4f levels too high, so their centre is too shallow.", "These states are calculated without spin–orbit coupling, which would split Lu 4f."], "structure": {"cell": {"a": 3.941, "b": 9.996, "c": 5.586}, "sites": [["Lu", "4c", 0, 0.305, 0.25], ["Al", "4a", 0, 0, 0], ["Si", "4c", 0, 0.6019, 0.25]], "relaxed_in": "r²SCAN", "starting_structure": "a calculated one from the Materials Project"}, "values": {"filled_shells": {"Lu 5d": {"electrons_per_atom": 2.4, "centre_eV": -2.76, "lower_mark_eV": -7.6, "upper_mark_eV": -0.6}, "Lu 4f": {"electrons_per_atom": 14.0, "centre_eV": -4.83, "lower_mark_eV": -4.9, "upper_mark_eV": -4.8}, "Al 3p": {"electrons_per_atom": 2.1, "centre_eV": -4.37, "lower_mark_eV": -9.5, "upper_mark_eV": -1.3}, "Si 3p": {"electrons_per_atom": 3.0, "centre_eV": -3.28, "lower_mark_eV": -6.6, "upper_mark_eV": -1.0}}, "states_at_the_fermi_level_per_eV_per_atom": 0.26, "mean_states_per_eV_per_atom_in_ranges_from_the_fermi_level": {"−1.5 to 0 eV": 0.38, "−0.3 to 0 eV": 0.28, "0 to 0.3 eV": 0.25, "0 to 1.5 eV": 0.38}, "shares_at_the_fermi_level_percent": {"Lu 5d": 48, "Si 3p": 26, "Al 3p": 11, "the rest": 15}, "states_at_the_fermi_level_per_eV_per_atom_of_its_element": {"Lu 5d": 0.38, "Lu 4f": 0.003, "Al 3p": 0.09, "Si 3p": 0.21}}, "ground_state": {"method": "r²SCAN", "program": "our DFT code", "energy_above_hull_meV_per_atom": 0, "magnetic_order": "none"}, "notes_on_the_results": {"notes": ["Within 1.5 eV of the Fermi level the density of states, per eV and atom and averaged over about 0.1 eV, is highest (0.59) at the lower end of that range. Within 1.5 eV of the Fermi level it is lowest (0.21) at +0.40 eV."]}, "run_times": {"this_property": ["Our DFT code, r²SCAN single point with density of states (6 atoms, 700 k-points, 3,888-point k-mesh for the density of states): 16 s on 16 vCPUs (AMD EPYC)."]}}